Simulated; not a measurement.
{"formula": "LiRh", "space_group": "P-6m2", "property": "band gap", "method": {"name": "HSE06, without phonons or spin–orbit coupling", "program": "dft", "known_error": "In our tests HSE06 closed several narrow gaps, of up to 0.3 eV, and an optical one of 0.75 eV. A zero can also be false where the real crystal has a lower symmetry."}, "caution": "The crystal's structure or ground state is in some doubt; see the notes after the results.", "structure": {"cell": {"a": 2.646, "c": 4.328}, "sites": [["Li", "1a", 0, 0, 0], ["Rh", "1d", "1/3", "2/3", 0.5]], "relaxed_in": "r²SCAN", "starting_structure": "a calculated one from the Materials Project"}, "values": {"band_gap_eV": 0.0}, "measured": ["Measured: band gap 0 eV (a metal, no gap)."], "ground_state": {"method": "r²SCAN", "program": "dft", "energy_above_hull_meV_per_atom": 0, "band_gap_eV": 0.0, "magnetic_order": "antiferromagnetic", "kind_of_order_is_decided_in_this_method": false}, "notes_on_the_results": {"notes": ["The remaining notes are on the crystal's structure and ground state.", "The magnetic order is undecided, since the lowest states are too close to rank with confidence. DFT often gives a metal weak moments that the real one lacks, so this one's may not be real.", "The ground state leaves out spin–orbit coupling, which is strong on Rh, and can change or remove the moments, and with them the order and any gap."]}, "run_times": {"this_property": ["HSE06 single point with band energies (4 atoms, 400 k-points, bands at 4 k-points, spin-polarised): 2.3 min on 16 vCPUs (AMD EPYC).", "HSE06 single point (4 atoms, 400 k-points, spin-polarised): 29 s on 16 vCPUs (AMD EPYC).", "Together these used 45 vCPU-minutes."]}}